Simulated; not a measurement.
{"formula": "EuO", "space_group": "Fm-3m", "property": "relaxed structure and ground state", "method": {"name": "PBEsol", "program": "dft", "in_general": "The crystal is relaxed with density functional theory in a plane-wave PAW code, using PBEsol, a GGA functional, with spin. DFT starts from a learned potential's guess (PET-MAD or PET-OMat) where that lies near the starting structure, and from the starting structure too where the guess goes far. A few collinear magnetic orders are tried wherever a moment survives, and the relaxation keeps the starting symmetry unless such an order lowers it. All this is at 0 K, for perfectly ordered crystals, without zero-point energy, spin–orbit coupling, a Hubbard U or long-range dispersion forces.", "caveats": ["PBEsol puts Eu's filled 4f levels too high, which narrows the gap of a compound of divalent Eu or closes it, and its volume can be 10% too small.", "The ground state's runs didn't search the filling of the open d or f shell, so a state of lower energy, perhaps with a gap, may have been missed."]}, "notes": ["PBEsol puts Eu's filled 4f levels too high, which narrows the gap of a compound of divalent Eu or closes it, and its volume can be 10% too small."], "values": {"volume_Å3_per_atom": 15.31, "density_g_per_cm3": 9.11, "formation_energy_eV_per_atom": -2.933, "band_gap_eV": 0.0, "magnetic_order": "ferromagnetic", "net_spin_moment_μB_per_formula_unit": 6.9, "largest_atomic_spin_moment_μB": 6.51}, "structure": {"cell": {"a": 4.967}, "sites": [["Eu", "4a", 0, 0, 0], ["O", "4b", 0.5, 0.5, 0.5]], "relaxed_in": "PBEsol", "starting_structure": "a measured one from the Crystallography Open Database", "before_relaxation": {"space_group": "Fm-3m", "cell": {"a": 5.144}, "sites": [["Eu", "4a", 0, 0, 0], ["O", "4b", 0.5, 0.5, 0.5]]}}, "measured": ["Measured at an unlisted temperature: a = 5.144 Å (Wyckoff, Crystal Structures, volume 1, 1963; COD 9008633). The relaxed volume is 10.0% smaller."], "notes_on_the_results": {"notes": ["Relaxed EuO: space group Fm-3m, 2 atoms in the primitive cell, 15.31 Å³ per atom, 9.11 g/cm³", "Neighbours: Eu has 6 O at 2.48 Å [EuO₆ octahedron]. O has 6 Eu at 2.48 Å. The shortest Eu–Eu distance is 3.51 Å.", "Formation energy: −2.933 eV per atom, from bcc Eu (space group Im-3m, antiferromagnetic in PBEsol) and O₂ molecules.", "Magnetism: ferromagnetic, with a net moment of 6.90 μB per formula unit (μ₀M = 2.626 T). The pairs that O bridges at over 140° are Eu–O–Eu at 4.97 Å (180°). The moments within atomic spheres, whose radii are about 0.4 of each atom's shortest bond and so grow with it, are Eu 6.51, O −0.08 μB.", "This is the lowest state found from five collinear starts. On the structure relaxed from parallel spins, rougher runs with fewer k-points give the states these energies in meV per Eu, by the share of Eu–Eu pairs that are opposed: parallel, 0; 1/3 at 3.51 Å and 1/3 at 4.97 Å, +10.4; 2/3 at 3.51 Å and none at 4.97 Å, +27; half at 3.51 Å and all at 4.97 Å, +40. With each relaxed and with the full k-points, the best other state of short period lies 26 meV per Eu higher. An order that turns over less often, as with two layers up and two down, or unevenly, as with one spin in four, lies closer to parallel spins, at +10.3 meV per Eu with the full k-points, but isn't counted as the best other state. The list leaves out further states, from +41 up.", "Band gap (PBEsol): none, so it is a metal. The density of states at the Fermi level, averaged over about 0.1 eV, is 0.73 per eV per atom. Its spin polarisation is 82%, in favour of the majority spin."]}, "run_times": {"this_calculation": ["PBEsol single point, 6 runs (spin-polarised): from 1 s (2 atoms, 8×8×8 k-mesh, light settings) to 17 s (8 atoms, 128 k-points, light settings) on 4 vCPUs (Intel Xeon), summing to 42 s.", "PBEsol single point (8 atoms, 2,048 k-points, spin-polarised): 20 s on 16 vCPUs (Intel Xeon).", "PBEsol relaxation, 5 runs (spin-polarised): from 10 s (2 atoms, 14×14×14 k-mesh, 5 steps) to 5.1 min (8 atoms, 324 k-points, 6 steps) on 4 vCPUs (Intel Xeon), summing to 7.3 min.", "PBEsol relaxation (4 atoms, 3,528 k-points, spin-polarised, 4 steps): 31 s on 16 vCPUs (Intel Xeon).", "PBEsol single point with band energies (2 atoms, 8,192 k-points, bands at 232 k-points, spin-polarised): 41 s on 4 vCPUs (Intel Xeon).", "Together these used 48 vCPU-minutes."]}}